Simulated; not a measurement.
{"formula": "Ba3Ru2O7", "space_group": "Cmmm", "property": "magnetic ordering temperature, exchange couplings and magnons", "method": {"name": "r²SCAN linear response, with a classical Monte Carlo", "program": "The DFT code and UppASD 6.0.2"}, "notes": ["These values belong to the calculated collinear order, which may well not be the real one, and another order would have others.", "The spins are turned slightly, with all the electrons free to relax, and the energy is mapped on E = −Σ J e·e over pairs of unit vectors, so a positive J favours parallel spins.", "The Curie–Weiss temperature is much rougher than an ordering temperature, and can have the wrong sign where couplings compete.", "A coupling's neighbours are the number of such pairs that an atom of its first site has, on average.", "An element's sites are numbered as they come in the structure.", "The remaining notes are on the crystal's structure and ground state.", "Without a U, r²SCAN+rVV10 can turn an insulating oxide or halide with moments into a metal.", "r²SCAN+rVV10 can give a metal moments that are too large, or that the real one lacks, and can choose the wrong order."], "caution": "Some of these results are doubtful; see the notes after them.", "values": {"curie_temperature_K": 245, "mean_field_temperature_K": 633, "curie_weiss_temperature_K": 633, "model_keeps_the_order": true, "magnon_bandwidth_meV": 426, "spin_wave_stiffness_meV_Å2": 84, "exchange_stiffness_pJ_per_m": 0.8, "mean_spins_with_what_they_induce_μB": {"Ru": 2.07}, "chief_couplings": [{"pair": "Ru–Ru", "distance_Å": 3.96, "neighbours": 2, "J_meV": 34.3}, {"pair": "Ru–Ru", "distance_Å": 4.04, "neighbours": 1, "J_meV": 81.2}, {"pair": "Ru–Ru", "distance_Å": 4.04, "neighbours": 2, "J_meV": 31.7}, {"pair": "Ru–Ru", "distance_Å": 5.66, "neighbours": 2, "J_meV": -11.4}, {"pair": "Ru–Ru", "distance_Å": 5.66, "neighbours": 4, "J_meV": -4.4}, {"pair": "Ru–Ru", "distance_Å": 5.72, "neighbours": 2, "J_meV": -10.0}, {"pair": "Ru–Ru", "distance_Å": 6.95, "neighbours": 4, "J_meV": 1.8}, {"pair": "Ru–Ru", "distance_Å": 12.12, "neighbours": 2, "J_meV": -0.39}, {"pair": "Ru–Ru", "distance_Å": 12.12, "neighbours": 2, "J_meV": 0.0}]}, "structure": {"cell": {"a": 4.038, "b": 21.51, "c": 3.958}, "sites": [["Ba", "2a", 0, 0, 0], ["Ba", "4i", 0, 0.1803, 0], ["Ru", "4j", 0, 0.4059, 0.5], ["O", "2c", 0.5, 0, 0.5], ["O", "4i", 0, 0.4054, 0], ["O", "4j", 0, 0.094, 0.5], ["O", "4j", 0, 0.314, 0.5]], "relaxed_in": "r²SCAN+rVV10", "starting_structure": "a calculated one from the Alexandria database"}, "ground_state": {"method": "r²SCAN+rVV10", "program": "dft", "energy_above_hull_meV_per_atom": 65, "magnetic_order": "ferromagnetic", "kind_of_order_is_decided_in_this_method": false}, "notes_on_the_results": {"notes": ["An oxide or a halide without a gap is often a false metal, whose couplings can be far from the real crystal's.", "In this calculation it is a metal. The moments on O1 (0.27 μB), O2 (0.20 μB), O3 (0.16 μB) and O4 (0.12 μB) count as induced, and not as spins. Induced moments are by Hirshfeld's partitioning.", "All of one atom's couplings add up to: Ru +164 meV. The model fades them out between 12 and 24 Å, and each sum is of the faded ones, though the chief couplings are given whole.", "In the model this order is stable against every small turn, so no spiral, canting or other order lies lower.", "In one direction its order has next to no stiffness, since its layers or chains are hardly coupled or since couplings cancel, and a lone layer or chain of such spins never quite orders. So the Monte Carlo's figure is only an estimate: the temperature at which the order spreads across the finite sample that was simulated, or across one of its layers. Whether and where the real crystal orders would depend on its anisotropy and on quantum fluctuations, which are left out.", "The magnons are from linear spin-wave theory without anisotropy. Their stiffness is the geometric mean of three principal values that run from 5.7 to 400 meV Å². The higher magnons would be broadened by the electrons' spin flips.", "The response is on a k-mesh of 624 points, with a smearing of 0.1 eV.", "A metal's distant couplings converge slowly. In our test on 142 metals of up to 16 atoms, by the force theorem, a k-mesh 1.5 times as fine, with the couplings faded out by 36 Å, changed the mean-field temperature by a median 1%. It changed those stiffnesses and magnon speeds that we would give as values by a median 3%, and one in ten by over 14%, and it reversed the order's stability against small turns in 9 of the metals.", "The remaining notes are on the crystal's structure and ground state.", "Another structure of this formula, one built by analogy with a form of Sr₃Ru₂O₇, in space group I4/mmm, lies 62 meV per atom below the crystal.", "The magnetic order is undecided, since the lowest states are too close to rank with confidence.", "The ground state leaves out spin–orbit coupling, which is strong on Ru, and can change or remove the moments, and with them the order and any gap."]}, "run_times": {"this_property": ["r²SCAN single point (12 atoms, 96 k-points, spin-polarised, light settings): 15 s on 4 vCPUs (AMD EPYC).", "r²SCAN single point with exchange couplings (12 atoms, 624 k-points, spin-polarised): 19 min on 8 vCPUs (Intel Xeon).", "UppASD, classical Heisenberg Monte Carlo temperature scan with the model's ground state and spin waves (2 spins and 672 couplings per cell, supercells of some thousands of spins): 5.9 min on 2 vCPUs (AMD EPYC).", "Together these used 2.7 vCPU-hours."]}}